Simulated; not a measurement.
{"formula": "La3Pd3In2Sn", "space_group": "Amm2", "property": "relaxed structure and formation energy", "method": {"name": "r²SCAN", "program": "dft", "known_error": "On alloys and other crystals with few anions or none in our tests, it missed measured formation enthalpies by 0.05 eV per atom and volumes by 1.5% on average. Its competing phases and elements may have used any of our builds. Put on one zero, their energies agreed within 0.13 meV per atom in nine of ten, but about one magnetic run in fifty ended in another state."}, "notes": ["A learned potential took the relaxation's first steps, and DFT finished it. No distortion of lower symmetry was looked for, except any that an order of spins or orbitals brings, so the crystal may be unstable against one.", "The values with spin–orbit coupling rest on a further run, with no atom moved. All the others leave it out.", "The hull is built from a list of measured and predicted phases of these elements, in the same method. Most of those were relaxed by a learned potential and then loosely by DFT, which in a few left the potential's cell as it was.", "In our tests the cohesive energies of 22 transition metals missed by 0.4 eV per atom on average, and a compound carries its elements' errors in proportion.", "The states at the Fermi level are averaged over about 0.1 eV.", "A label such as La1 counts that element's sites, in the structure's order.", "Our list of phases has no other structure of this formula, so none was compared.", "r²SCAN puts grey tin, the reference for Sn, about 0.1 eV per atom too far below white tin, the metal (against the real difference in Mehl et al., arXiv:2010.07168). So a metal's formation energy can be about 0.1 eV too high for each Sn atom, as our fit to measured intermetallics also finds, with a wide scatter. That changes its energy above the hull only where elemental Sn is a competing phase."], "values": {"formation_energy_eV_per_atom": -0.924, "energy_above_hull_meV_per_atom": 0, "cohesive_energy_eV_per_atom": 4.5, "band_gap_eV": 0.0, "states_at_fermi_level_per_eV_per_atom": 0.64, "unenhanced_sommerfeld_coefficient_mJ_per_K2_per_mol_of_atoms": 1.51, "density_g_per_cm3": 8.31, "volume_Å3_per_atom": 24.09, "magnetic_order": "none", "formation_energy_with_spin_orbit_eV_per_atom": -0.925, "band_gap_with_spin_orbit_eV": 0.0, "states_at_fermi_level_with_spin_orbit_per_eV_per_atom": 0.64, "dimensions_of_bonding": 3, "is_polar": true, "nearest_neighbours_Å": {"Pd–Sn": 2.81, "Pd–In": 2.84, "La–Pd": 3.13}, "neighbours": {"La1": "5 Pd (4 at 3.13 and 1 at 3.24 Å), 2 Sn at 3.37 Å, 4 In at 3.50 Å and 4 La (2 at 3.97 and 2 at 4.00 Å)", "La2": "5 Pd (2 at 3.14, 2 at 3.15 and 1 at 3.16 Å), 4 In (2 at 3.38 and 2 at 3.51 Å), 2 Sn at 3.48 Å and 4 La (1 at 3.97 and 3 at 4.00 Å)", "Pd1": "2 Sn at 2.81 Å, 4 In at 2.84 Å and 3 La (2 at 3.16 and 1 at 3.24 Å)", "Pd2": "2 In at 2.95 and 2.97 Å, 1 Sn at 2.96 Å and 6 La (2 at 3.13, 2 at 3.14 and 2 at 3.15 Å)", "In": "4 Pd (2 at 2.84, 1 at 2.95 and 1 at 2.97 Å), 1 In at 3.21 Å, 1 Sn at 3.23 Å and 6 La (2 at 3.38, 2 at 3.50 and 2 at 3.51 Å)", "Sn": "4 Pd (2 at 2.81 and 2 at 2.96 Å), 2 In at 3.23 Å and 6 La (2 at 3.37 and 4 at 3.48 Å)"}, "lowest_mixture_of_other_formulas": [{"formula": "LaPdIn", "space_group": "P-62m", "share_of_atoms": 0.667, "formation_energy_eV_per_atom": -0.886, "structure_is_from": "OQMD"}, {"formula": "LaPdSn", "space_group": "P-62m", "share_of_atoms": 0.333, "formation_energy_eV_per_atom": -0.985, "structure_is_from": "the Materials Project"}], "energy_above_that_mixture_meV_per_atom": -5}, "structure": {"cell": {"a": 4.27, "b": 13.241, "c": 7.668}, "sites": [["La", "2a", 0, 0, 0], ["La", "4d", 0, 0.2071, 0.3738], ["Pd", "2a", 0, 0, 0.5779], ["Pd", "4e", 0.5, 0.1663, 0.0826], ["In", "4e", 0.5, 0.1211, 0.7052], ["Sn", "2b", 0.5, 0, 0.3402]], "relaxed_in": "r²SCAN", "before_relaxation": {"source": "a guess, made by putting other elements into another crystal's structure, and relaxing or resizing it with learned potentials", "space_group": "Amm2", "cell": {"a": 4.208, "b": 13.369, "c": 7.727}, "sites": [["La", "2a", 0, 0, 0], ["La", "4d", 0, 0.2067, 0.3817], ["Pd", "2a", 0, 0, 0.5776], ["Pd", "4e", 0.5, 0.1658, 0.0898], ["In", "4e", 0.5, 0.122, 0.7108], ["Sn", "2b", 0.5, 0, 0.3425]]}}, "notes_on_the_results": {"notes": ["The formation energy is relative to double hcp La, fcc Pd (ferromagnetic in r²SCAN, unlike the real metal; the moments lower that metal by about 10 meV per Pd atom), tetragonal In and grey Sn.", "The relaxed crystal is itself among the listed phases, one built by analogy with a form of Ce₃Pd₃In₂Sn.", "No lower state came from starting with parallel or opposed spins."]}, "run_times": {"relaxation_and_ground_state": ["The learned potential PET-MAD, first guess at the structure, which DFT may not use (9 atoms): 12 s on 4 vCPUs (Intel Xeon).", "r²SCAN single point, 8 runs (9 atoms): from 13 s (144 k-points, light settings) to 41 s (420 k-points) on 4 vCPUs (AMD EPYC), summing to 3.7 min.", "r²SCAN single point, 4 runs (18 atoms, 72 k-points, spin-polarised, light settings): 18 to 23 s each on 16 vCPUs (AMD EPYC), summing to 82 s.", "r²SCAN relaxation (9 atoms, 180 k-points, 5 steps): 15 s on 16 vCPUs (AMD EPYC).", "r²SCAN single point with band energies (9 atoms, 225 k-points, bands at 176 k-points): 19 s on 16 vCPUs (AMD EPYC).", "r²SCAN single point with density of states (9 atoms, 96 k-points, 768-point k-mesh for the density of states): 17 s on 16 vCPUs (AMD EPYC).", "r²SCAN+SOC single point with density of states (9 atoms, 96 k-points, 768-point k-mesh for the density of states): 45 s on 16 vCPUs (AMD EPYC).", "Together these used 63 vCPU-minutes."]}}